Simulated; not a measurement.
{"material": "amorphous SiO₂/largely crystalline HfO₂ with an oxide layer of 50% Ce and 50% Sn", "family": "dipole layers between amorphous silica and largely crystalline hafnia", "design": {"dopant": "Sn", "codopant": "Ce", "share": 50}, "added_cations_1e14_per_cm2": {"Ce": 3.63, "Sn": 3.63}, "method": "Learned potentials made this structure. NEP89 quenched the two films, and PET-MAD relaxed them, and then, with every mass set to 25 u, melted the middle of the stack at 5000 K, held it at 3200 K for 4.5 ps, cooled it to 1400 K in 9 ps and then to 100 K, and relaxed it. r²SCAN at 500 eV (PAW, Γ point, dipole correction) then relaxed it for up to 12 steps, towards 0.12 eV/Å. Atoms tagged 0 stayed where the potentials put them, and those tagged 2 moved as one body. The undoped stacks' and crystalline oxides' values were calculated beforehand in the DFT code, with the same PAW files. A threshold shift is the vacuum step of a blank, which is the same stack with a layer of HfO₂, less this stack's.", "check_against_measurements": "This method missed its check: for six elements, differences between mean shifts were 0.32 V off, where 0.25 was allowed and predicting no change gives 0.44. That supports a large change's direction, and not its size. The other quantities are unchecked. No measured shift was compared for Ce. No measured shift was compared for Sn.", "limits": "There is no silicon channel, gate metal or fixed charge, and the layer was put at the interface by hand. The potentials have no explicit long-range electrostatics. PET-MAD's energies favour large dipoles more than r²SCAN's do, so it probably exaggerates differences between layers. The slab's free faces can set its gap. The melt's height is fixed by an assumed volume for each oxide, which the added thickness mostly repeats.", "note": "This is one small glass. Its step scatters from glass to glass by 0.6 to 1.2 V, depending on the layer, so only the mean of many is a prediction. A state's shares are as the DFT code divides it among the atoms, and another division would give other shares.", "zero_of_the_shifts": "The blank only adds HfO₂ to HfO₂, which should shift nothing, yet its vacuum step lies 0.26 ± 0.05 V from that of the stack with no layer, for an unknown cause. So the zero of these shifts is unsure by about that much, and those from the blank were mostly more negative than the measured ones.", "threshold_shift_of_all_cells_V": {"mean": -0.331, "standard_error": 0.055, "cells": 119, "mean_from_the_stack_with_no_layer": -0.073}, "r2SCAN": {"vacuum_step_hafnia_less_silica_eV": -0.573, "slab_gap_eV": 0.819, "highest_filled_state_shares": {"O": 0.96, "Si": 0.0, "Hf": 0.04, "Ce": 0.0, "Sn": 0.0}, "lowest_empty_state_shares": {"O": 0.04, "Si": 0.0, "Hf": 0.0, "Ce": 0.96, "Sn": 0.0}, "threshold_shift_V": -1.02, "largest_force_left_eV_per_angstrom": 0.073, "dopants": {"Ce": {"effective_coordination_number": 4.7, "oxygen_bond_angstrom": 2.225, "share_of_its_oxygens_on_Si": 0.11, "share_of_its_oxygens_on_Hf": 0.67}, "Sn": {"effective_coordination_number": 4.59, "oxygen_bond_angstrom": 1.99, "share_of_its_oxygens_on_Si": 0.18, "share_of_its_oxygens_on_Hf": 0.59}}, "Si_O_Si_bridges": 43, "oxygens_on_one_Si": 10, "O_O_bonds": 0}, "structure_from_the_learned_potentials": {"cell_angstrom": [10.5, 10.5, 29.0], "elements": "O O O Si O Si O Si O O O Si Si O Si O Si O O Si O O O Si Si O O O Si Si O Si O Si O Si O Si O Si O O Si O Si O O O O Si O O O O O O O O O O Si O Si O Si O O O O O Si O O O O O Hf O Hf Hf Hf Hf O O O O Hf O O Hf O O Hf O O Hf O O Hf O O O Hf O O O O Hf O Hf Hf O O O Hf O Hf O Hf O Hf O O Hf O O O O O O O O O O Hf Hf O Hf O Hf O O Hf O O O O O Ce Ce O O Sn Sn O O O Ce Sn O O O O O O Sn Ce O", "tags": "000101100101110000010110110111000110101010011011010010101100001101010001111121112211212122222212221121112121221222111212111222212112112122122112111111111111111111111111", "positions_angstrom": [[5.747, 2.725, 7.443], [1.735, 3.892, 5.475], [0.318, 4.396, 7.621], [6.315, 3.046, 8.925], [6.294, 5.914, 7.303], [3.67, 3.921, 10.38], [2.573, 4.167, 9.21], [0.259, 4.372, 5.994], [9.318, 0.576, 5.213], [0.83, 8.138, 14.304], [5.131, 6.697, 5.207], [9.373, 8.031, 10.973], [1.126, 4.831, 8.987], [2.891, 1.933, 15.823], [8.843, 1.992, 5.873], [10.344, 5.91, 5.59], [7.461, 5.685, 8.405], [9.013, 8.357, 5.853], [1.593, 8.544, 7.577], [6.454, 7.764, 10.437], [6.5, 4.325, 5.252], [5.471, 8.865, 9.714], [9.242, 6.391, 10.965], [5.953, 2.95, 5.854], [1.408, 7.987, 9.083], [5.665, 7.228, 11.731], [3.918, 0.04, 8.44], [0.356, 4.469, 10.351], [4.225, 2.699, 15.236], [4.118, 8.934, 8.812], [9.634, 3.344, 5.383], [9.035, 6.769, 6.055], [1.346, 0.962, 8.245], [9.662, 4.859, 11.371], [0.705, 4.59, 16.009], [6.416, 5.857, 5.674], [0.093, 8.442, 9.924], [2.049, 9.017, 6.094], [7.022, 1.878, 9.858], [10.226, 0.905, 8.276], [6.848, 6.422, 9.663], [4.352, 7.884, 7.546], [3.193, 3.701, 6.203], [1.349, 6.41, 8.912], [4.33, 6.433, 12.264], [0.735, 9.336, 5.237], [2.837, 8.468, 9.724], [3.784, 5.278, 11.257], [9.304, 1.963, 7.442], [8.506, 2.003, 10.666], [8.743, 6.346, 7.627], [9.842, 10.011, 7.549], [7.933, 0.229, 18.137], [4.4, 3.028, 5.29], [7.863, 8.56, 10.569], [3.531, 5.275, 6.684], [5.134, 3.748, 9.716], [3.424, 2.487, 11.079], [7.236, 1.981, 5.538], [2.794, 10.474, 6.202], [9.833, 9.723, 5.949], [7.792, 6.409, 5.099], [4.294, 5.65, 15.142], [8.672, 3.576, 11.091], [3.943, 6.858, 6.31], [9.695, 1.266, 9.794], [7.516, 4.09, 8.722], [4.07, 3.722, 18.247], [2.828, 7.73, 5.496], [3.059, 2.506, 7.325], [2.815, 0.906, 7.554], [8.251, 1.177, 12.028], [2.248, 8.066, 20.196], [0.269, 10.359, 18.981], [9.165, 2.16, 20.192], [2.727, 0.239, 20.077], [0.45, 5.53, 23.47], [7.423, 7.826, 17.984], [6.184, 4.276, 17.474], [0.585, 1.682, 19.728], [2.201, 8.195, 22.365], [7.448, 5.531, 23.47], [8.246, 4.419, 16.777], [0.206, 10.493, 16.01], [7.45, 6.783, 21.887], [1.758, 3.309, 13.183], [9.199, 8.194, 22.368], [1.669, 8.718, 17.372], [7.447, 4.059, 22.082], [5.696, 2.943, 22.372], [0.448, 9.309, 22.082], [9.197, 4.383, 23.897], [7.45, 0.278, 23.476], [7.447, 1.532, 21.895], [3.281, 6.863, 15.407], [0.449, 0.278, 23.477], [5.704, 9.631, 23.898], [2.199, 4.381, 23.9], [2.158, 3.683, 17.306], [4.455, 2.152, 13.722], [7.452, 9.312, 22.079], [3.485, 4.22, 15.418], [0.464, 8.424, 19.29], [8.8, 8.591, 15.433], [5.694, 1.575, 23.849], [9.196, 8.115, 20.222], [2.197, 6.823, 23.838], [9.801, 5.076, 17.837], [5.699, 6.826, 23.84], [3.948, 5.531, 23.468], [7.43, 6.959, 19.686], [3.945, 4.058, 22.08], [9.197, 9.63, 23.901], [9.2, 1.573, 23.849], [2.068, 0.25, 16.812], [5.924, 5.505, 19.119], [4.017, 8.374, 16.51], [2.196, 1.571, 23.851], [2.345, 9.058, 13.456], [5.696, 4.385, 23.894], [3.877, 1.852, 19.71], [3.816, 10.06, 17.72], [9.655, 8.82, 12.338], [2.197, 2.94, 22.375], [0.448, 6.782, 21.885], [3.949, 6.783, 21.885], [2.201, 9.629, 23.896], [0.088, 3.134, 18.094], [9.201, 6.824, 23.842], [1.212, 0.284, 13.063], [2.2, 2.921, 20.332], [0.449, 1.531, 21.893], [1.883, 5.263, 18.469], [5.488, 5.684, 16.213], [9.197, 2.943, 22.374], [4.043, 9.265, 19.621], [3.946, 1.532, 21.893], [5.702, 8.195, 22.366], [8.735, 5.436, 19.376], [3.951, 0.278, 23.476], [3.953, 9.311, 22.082], [5.409, 0.316, 19.679], [7.206, 1.392, 19.753], [0.449, 4.058, 22.083], [5.666, 8.084, 20.311], [5.586, 2.828, 16.063], [9.621, 2.271, 14.709], [3.752, 10.427, 12.398], [5.864, 0.576, 12.217], [8.698, 1.97, 16.724], [5.74, 8.891, 15.891], [9.921, 4.979, 12.951], [7.431, 9.328, 16.728], [0.148, 8.326, 16.102], [7.173, 2.658, 18.235], [5.667, 2.729, 20.318], [3.191, 7.522, 12.54], [9.288, 10.366, 13.765], [0.249, 3.809, 14.266], [2.158, 1.79, 18.16], [3.001, 9.692, 15.218], [4.798, 5.65, 13.61], [6.808, 9.854, 13.221], [10.235, 7.136, 17.706], [7.835, 0.508, 15.48], [2.667, 1.654, 12.714], [3.756, 5.788, 19.558], [4.048, 7.504, 18.344]]}, "structure_after_r2SCAN": {"cell_angstrom": [10.5, 10.5, 29.0], "elements": "O O O Si O Si O Si O O O Si Si O Si O Si O O Si O O O Si Si O O O Si Si O Si O Si O Si O Si O Si O O Si O Si O O O O Si O O O O O O O O O O Si O Si O Si O O O O O Si O O O O O Hf O Hf Hf Hf Hf O O O O Hf O O Hf O O Hf O O Hf O O Hf O O O Hf O O O O Hf O Hf Hf O O O Hf O Hf O Hf O Hf O O Hf O O O O O O O O O O Hf Hf O Hf O Hf O O Hf O O O O O Ce Ce O O Sn Sn O O O Ce Sn O O O O O O Sn Ce O", "tags": "000101100101110000010110110111000110101010011011010010101100001101010001111121112211212122222212221121112121221222111212111222212112112122122112111111111111111111111111", "positions_angstrom": [[5.747, 2.725, 7.443], [1.735, 3.892, 5.475], [0.318, 4.396, 7.621], [6.339, 3.023, 8.923], [6.294, 5.914, 7.303], [3.679, 3.856, 10.362], [2.588, 4.14, 9.199], [0.259, 4.372, 5.994], [9.318, 0.576, 5.213], [0.968, 8.038, 14.28], [5.131, 6.697, 5.207], [9.404, 7.98, 10.991], [1.146, 4.816, 8.978], [3.073, 1.783, 15.794], [8.843, 1.992, 5.873], [10.344, 5.91, 5.59], [7.461, 5.685, 8.405], [9.013, 8.357, 5.853], [1.593, 8.544, 7.577], [6.478, 7.753, 10.439], [6.5, 4.325, 5.252], [5.5, 8.844, 9.696], [9.256, 6.346, 11.04], [5.953, 2.95, 5.854], [1.428, 7.965, 9.076], [5.694, 7.199, 11.723], [3.918, 0.04, 8.44], [0.365, 4.456, 10.333], [4.384, 2.568, 15.196], [4.131, 8.934, 8.811], [9.634, 3.344, 5.383], [9.035, 6.769, 6.055], [1.346, 0.962, 8.245], [9.697, 4.807, 11.39], [0.891, 4.418, 15.985], [6.416, 5.857, 5.674], [0.096, 8.381, 9.91], [2.049, 9.017, 6.094], [7.056, 1.85, 9.84], [10.226, 0.905, 8.276], [6.871, 6.416, 9.666], [4.352, 7.884, 7.546], [3.193, 3.701, 6.203], [1.404, 6.39, 8.891], [4.404, 6.332, 12.255], [0.735, 9.336, 5.237], [2.848, 8.469, 9.724], [3.818, 5.196, 11.257], [9.304, 1.963, 7.442], [8.518, 1.97, 10.669], [8.743, 6.346, 7.627], [9.842, 10.011, 7.549], [8.139, 0.017, 18.142], [4.4, 3.028, 5.29], [7.894, 8.532, 10.606], [3.531, 5.275, 6.684], [5.152, 3.69, 9.727], [3.407, 2.4, 11.006], [7.236, 1.981, 5.538], [2.794, 10.474, 6.202], [9.833, 9.723, 5.949], [7.792, 6.409, 5.099], [4.479, 5.499, 15.107], [8.694, 3.536, 11.102], [3.943, 6.858, 6.31], [9.708, 1.242, 9.797], [7.516, 4.09, 8.722], [4.267, 3.579, 18.21], [2.828, 7.73, 5.496], [3.059, 2.506, 7.325], [2.815, 0.906, 7.554], [8.291, 1.124, 12.029], [2.459, 7.868, 20.165], [0.474, 10.166, 18.938], [9.368, 1.922, 20.104], [2.908, 0.052, 20.05], [0.659, 5.322, 23.443], [7.611, 7.649, 17.956], [6.401, 4.089, 17.424], [0.813, 1.47, 19.719], [2.41, 7.986, 22.338], [7.657, 5.322, 23.443], [8.495, 4.193, 16.783], [0.404, 10.366, 16.022], [7.659, 6.575, 21.859], [1.888, 3.18, 13.186], [9.408, 7.986, 22.341], [1.887, 8.542, 17.33], [7.656, 3.851, 22.055], [5.905, 2.735, 22.345], [0.657, 9.101, 22.055], [9.406, 4.174, 23.87], [7.659, 0.07, 23.449], [7.656, 1.324, 21.867], [3.462, 6.699, 15.404], [0.658, 0.069, 23.449], [5.912, 9.423, 23.87], [2.408, 4.172, 23.873], [2.359, 3.511, 17.287], [4.59, 2.047, 13.665], [7.66, 9.103, 22.052], [3.654, 4.078, 15.379], [0.669, 8.239, 19.273], [8.99, 8.461, 15.43], [5.903, 1.367, 23.821], [9.404, 7.917, 20.186], [2.406, 6.615, 23.811], [10.042, 4.915, 17.844], [5.908, 6.618, 23.813], [4.156, 5.322, 23.441], [7.639, 6.778, 19.665], [4.154, 3.849, 22.053], [9.406, 9.421, 23.873], [9.409, 1.365, 23.821], [2.293, 0.095, 16.805], [6.127, 5.324, 19.062], [4.191, 8.201, 16.502], [2.405, 1.362, 23.824], [2.476, 8.962, 13.453], [5.905, 4.177, 23.867], [4.081, 1.658, 19.697], [4.007, 9.89, 17.713], [9.744, 8.767, 12.342], [2.406, 2.732, 22.348], [0.657, 6.574, 21.858], [4.158, 6.575, 21.858], [2.41, 9.42, 23.868], [0.309, 2.946, 18.068], [9.41, 6.616, 23.815], [1.351, 0.174, 13.023], [2.418, 2.738, 20.305], [0.658, 1.322, 21.866], [2.057, 5.093, 18.446], [5.699, 5.493, 16.151], [9.406, 2.734, 22.347], [4.238, 9.074, 19.62], [4.155, 1.323, 21.866], [5.91, 7.986, 22.339], [8.933, 5.247, 19.349], [4.16, 0.07, 23.448], [4.162, 9.102, 22.054], [5.609, 0.11, 19.672], [7.391, 1.198, 19.736], [0.658, 3.849, 22.056], [5.856, 7.859, 20.276], [5.754, 2.67, 16.003], [9.78, 2.099, 14.679], [3.907, 10.325, 12.384], [6.015, 0.452, 12.324], [8.968, 1.79, 16.795], [5.915, 8.743, 15.881], [10.027, 4.855, 12.962], [7.608, 9.158, 16.715], [0.332, 8.203, 16.099], [7.327, 2.418, 18.157], [5.872, 2.548, 20.275], [3.261, 7.405, 12.548], [9.44, 10.295, 13.804], [0.37, 3.672, 14.251], [2.38, 1.619, 18.143], [3.202, 9.545, 15.194], [4.943, 5.53, 13.562], [7.014, 9.732, 13.273], [10.436, 6.977, 17.677], [8.043, 0.364, 15.499], [2.794, 1.545, 12.668], [3.979, 5.6, 19.547], [4.248, 7.322, 18.319]]}, "run_times": ["melt and quench of 2 cells with the learned potential PET-MAD, 64 runs (168 atoms): 2,200 to 5,643 s each on 4 vCPUs (AMD EPYC, Intel Xeon).", "r²SCAN relaxation, 127 runs (168 atoms): 482 to 7,716 s each on 16 vCPUs (AMD EPYC, Intel Xeon).", "HSE06 single point, 4 runs (168 atoms): 494 to 1,278 s each on 16 vCPUs (AMD EPYC, Intel Xeon)."]}